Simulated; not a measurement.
{"formula": "Cs3CeU2S6", "space_group": "C2/m", "property": "electric field gradients and quadrupole couplings", "method": {"name": "r²SCAN+rVV10", "program": "dft", "known_error": "In our tests on 74 crystals, none a known magnet or with a U, 83 quadrupole couplings lay typically 10% from the measured ones, but small ones can be far off, and in four salts with nearly degenerate d orbitals Fe's Mössbauer splittings were mostly 1.6 to 3 times too large."}, "notes": ["The gradients are for atoms at rest. Vzz is the tensor's principal value of largest size. A coupling is the size of eQVzz/h, for the isotope's tabulated quadrupole moment Q (Stone, IAEA, INDC(NDS)-0833, 2021). A site's number counts its element's sites in the structure's order.", "Spin–orbit coupling is left out, which can move the gradients at and beside Ce and U. In our tests it moved some heavy elements' by next to nothing, and Bi's in Bi₂Se₃ by over half.", "The gradients are those of the magnetic state, whose order, uneven filling of the orbitals or slight distortion can give a site a gradient or an asymmetry that the structure's symmetry forbids. Where it makes a site's atoms differ, the largest is given. An NQR line leaves out the hyperfine field of that order, which would split it.", "The remaining notes are on the crystal's structure and ground state.", "r²SCAN leaves the 4f electron of trivalent Ce at the Fermi level, which can make an insulator a metal. A partly filled 4f shell has several states in r²SCAN, and a calculation can end in one that is up to 0.1 eV per atom above the lowest.", "A partly filled 5f shell has several states in r²SCAN, and a calculation can end in one that is up to 0.1 eV per atom above the lowest, with another gap and another ranking of the magnetic orders.", "The ground state's moments on uranium are the spins alone, without the orbital moments that spin–orbit coupling brings. The real moments on uranium, and their order, may be quite different, or they may vanish.", "r²SCAN puts the filled 5f levels of uranium too high and the empty ones too low, so the real gap may be much wider than r²SCAN's.", "With spin–orbit coupling a gap in r²SCAN+rVV10 is usually too narrow, so it needn't be nearer the real one than the gap without.", "r²SCAN+rVV10 can choose the wrong magnetic order, or give one to a crystal that really has none."], "structure": {"cell": {"a": 7.275, "b": 12.597, "c": 8.421, "beta": 106.73}, "sites": [["Cs", "2a", 0, 0, 0], ["Cs", "4g", 0, 0.3349, 0], ["Ce", "2d", 0, 0.5, 0.5], ["U", "4h", 0, 0.1665, 0.5], ["S", "4i", 0.225, 0, 0.6874], ["S", "8j", 0.2314, 0.3312, 0.6878]], "relaxed_in": "r²SCAN+rVV10", "starting_structure": "a calculated one from the Alexandria database"}, "values": {"sites": {"Cs1": {"Vzz_1e21_V_per_m2": -15.2, "asymmetry": 0.01, "isotope": "133Cs", "quadrupole_coupling_size_MHz": 1.26, "highest_NQR_line_MHz": 0.27}, "Cs2": {"Vzz_1e21_V_per_m2": -15.2, "asymmetry": 0.01, "isotope": "133Cs", "quadrupole_coupling_size_MHz": 1.26, "highest_NQR_line_MHz": 0.27}, "Ce": {"Vzz_1e21_V_per_m2": null}, "U": {"Vzz_1e21_V_per_m2": null}, "S1": {"Vzz_1e21_V_per_m2": -0.034, "asymmetry": 0.64, "Vzz_axis": "along b", "isotope": "33S", "quadrupole_coupling_size_MHz": 0.057, "highest_NQR_line_MHz": 0.03}, "S2": {"Vzz_1e21_V_per_m2": 0.094, "asymmetry": 0.3, "Vzz_axis": "at 41° to its shortest bond (to U)", "isotope": "33S", "quadrupole_coupling_size_MHz": 0.157, "highest_NQR_line_MHz": 0.08}}}, "ground_state": {"method": "r²SCAN+rVV10", "program": "dft", "energy_above_hull_meV_per_atom": 6, "magnetic_order": "antiferromagnetic"}, "notes_on_the_results": {"notes": ["In 10²¹ V/m², Vzz comes out as +5.42 (asymmetry 0.06) at Ce and +6.96 (asymmetry 0.00) at U. That isn't given as a value, since the f shell may be partly filled, and this calculation can't be relied on for which of its orbitals are filled.", "By Löwdin's projections, S1's p orbital along the axis of Vzz holds 1.56 electrons, and the two across it 1.56 each on average; S2's p orbital along the axis of Vzz holds 1.56 electrons, and the two across it 1.57 each on average. These counts move charge from anions to cations, so they compare only between sites with like neighbours, and to about 0.03 electron. In our tests an imbalance of under 0.2 electron followed the gradient poorly."]}, "run_times": {"this_property": ["r²SCAN+rVV10 single point with electric field gradients (24 atoms, 147 k-points, spin-polarised): 6.6 min on 16 vCPUs (Intel Xeon).", "r²SCAN+rVV10 single point (24 atoms, 147 k-points, spin-polarised): 7.2 min on 16 vCPUs (Intel Xeon).", "Together these used 3.7 vCPU-hours."]}}